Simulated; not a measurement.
{"formula": "P2O5", "space_group": "Fdd2", "property": "surface energy and band edges", "of": {"face": "(0 1 0)", "termination": "O, with P at 0.63 Å beneath it as cut"}, "method": {"name": "r²SCAN on a slab, with HSE06 for the band edges that are marked so", "program": "dft", "known_error": "In our tests on ten faces, ionisation energies were on average 0.4 eV off in HSE06 and 0.8 in r²SCAN, and up to 1.1 and 1.7 too low (MgO), and seven faces' affinities 0.3 and 0.4 eV off on average, and up to 0.9 and 1.2; the surface energy is untested."}, "notes": ["The cut parts groups that share a corner in the crystal, and leaves the bridging O on only one of them. Such a face may bond again in a way that wasn't found, and lie much lower.", "The band edges are the crystal's own, and leave out the face's states in the gap.", "The cut breaks 9.2 P–O (1.59 Å) bonds per nm², for the two new faces together.", "The slab is bare and stoichiometric. A learned potential (PET-OMat) chose its cut and starting positions, from which r²SCAN relaxed it, with its middle held. A reconstruction may have been missed.", "The remaining notes are on the crystal's structure and ground state.", "A real form can lie above another if it is made at high pressure or temperature. DFT can also misrank two forms, as r²SCAN puts rutile above anatase, and hcp Co above bcc.", "The gap in r²SCAN is typically 20 to 30% too narrow, by our tests."], "caution": "Some of these results are doubtful; see the notes after them.", "structure": {"cell": {"a": 8.137, "b": 16.367, "c": 5.32}, "sites": [["P", "16b", 0.0802, 0.0753, 0], ["O", "8a", 0, 0, 0.1431], ["O", "16b", 0.0709, 0.3637, 0.4746], ["O", "16b", 0.0842, 0.3062, 0.0188]], "relaxed_in": "r²SCAN", "starting_structure": "a measured one from the Crystallography Open Database", "slab": {"atoms": 42, "thickness_A": 24.5, "surface_cell": {"a": 4.86, "b": 4.86, "gamma": 113.6}}}, "values": {"surface_energy_J_per_m2": 1.05, "ionisation_energy_eV": 11.84, "electron_affinity_eV": 5.42, "ionisation_energy_hse06_eV": 12.76, "electron_affinity_hse06_eV": 5.13, "gap_at_face_eV": 4.52, "filled_surface_states_above_valence_top_eV": 1.9, "tensile_surface_stress_averaged_over_directions_N_per_m": 0.7, "outer_atoms_move_out_from_slab_middle_A": {"O": -0.06}}, "ground_state": {"method": "r²SCAN", "program": "dft", "energy_above_hull_meV_per_atom": 7, "magnetic_order": "none"}, "notes_on_the_results": {"notes": ["Relaxing moves P atoms by up to 1.7 Å, so the values are of a face that has rearranged, and may no longer end as it was cut.", "The face's states suggest that broken P–O bonds are left dangling, and a face that rebonds can have a far lower energy and other band edges.", "The gap is wider than any in our tests, so the band edges may be off by more than in those.", "Another cut of this face gives 0.89 J/m².", "The remaining notes are on the crystal's structure and ground state.", "The crystal lies 7 meV per atom above another structure of this formula, a measured one (COD 2003536) in space group Pnma, whose strongest bonds, judged by their lengths, form layers."]}, "run_times": {"this_property": ["The learned potential PET-OMat, first guess at the structure, which DFT may not use (14 atoms): 12 s on 4 vCPUs (AMD EPYC).", "The learned potential PET-OMat, screening and relaxations of candidate slabs, 5 runs (at most 128 atoms): from 1.8 min (1 face) to 14 min (14 faces) on 16 vCPUs, summing to 24 min.", "r²SCAN single point, 18 runs: from 14 s (56 atoms, 6 k-points, cell with vacuum) to 7.3 min (112 atoms, 42 k-points, cell with vacuum) on 16 vCPUs, summing to 26 min.", "r²SCAN single point, 9 runs: from 10 s (14 atoms, 75 k-points) to 33 s (42 atoms, 6 k-points, cell with vacuum) on 4 vCPUs (AMD EPYC), summing to 3.1 min.", "r²SCAN relaxation in a fixed cell, 8 runs (cell with vacuum): from 25 s (28 atoms, 16 k-points, 10 steps) to 72 s (112 atoms, 4 k-points, 9 steps) on 16 vCPUs, summing to 6.7 min.", "r²SCAN single point with band energies, 4 runs (cell with vacuum): from 56 s (70 atoms, 12 k-points, bands at 18 k-points) to 2.2 min (112 atoms, 6 k-points, bands at 17 k-points) on 16 vCPUs (AMD EPYC), summing to 5.5 min.", "r²SCAN single point with band energies, 2 runs (14 atoms, bands at 1 k-point): 9 s (32 k-points) and 10 s (63 k-points) on 4 vCPUs (AMD EPYC).", "HSE06 single point with band energies (14 atoms, 32 k-points, bands at 1 k-point): 17 s on 16 vCPUs (AMD EPYC).", "HSE06 single point, 4 runs (cell with vacuum): from 93 s (28 atoms, 9 k-points) to 22 min (70 atoms, 4 k-points) on 16 vCPUs (AMD EPYC), summing to 41 min.", "Together these used 28 vCPU-hours.", "These runs were for 6 cuts of its faces together."]}}